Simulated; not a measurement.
{"formula": "C9H6FNO3S", "space_group": "P-1", "property": "Bader charges", "method": {"name": "r²SCAN+rVV10, with Bader's analysis of the density", "program": "our DFT code", "known_error": "In our tests on over 100 crystals, our DFT code's and VASP's mean charges of an element differed by 0.01 e in the median, and by about 0.3 e at most, in perchlorates, where our DFT code's match a calculation with all the electrons."}, "notes": ["Sites are numbered by element in the order of the structure's list, and are given only where an element's atoms differ by 0.05 e or more.", "A Bader charge is not an oxidation state: in a salt it's usually smaller, and in an alloy it also counts how the atoms share the space.", "Our own script averages the atoms' charges, and gives any maximum of the density on a bond between two like atoms of a non-metal or metalloid to those atoms.", "The remaining notes are on the crystal's structure and ground state.", "In a crystal of molecules, the gap in r²SCAN+rVV10 was typically 35 to 45% narrower than by G₀W₀ in our tests."], "structure": {"cell": {"a": 5.508, "b": 7.437, "c": 11.375, "alpha": 72, "beta": 76.8, "gamma": 86.61}, "sites": [["C", "2i", 0.0536, 0.2794, 0.2341], ["C", "2i", 0.0668, 0.2384, 0.4675], ["C", "2i", 0.1006, 0.1673, 0.685], ["C", "2i", 0.1348, 0.7578, 0.2848], ["C", "2i", 0.1704, 0.6884, 0.5017], ["C", "2i", 0.1736, 0.2361, 0.3381], ["C", "2i", 0.2011, 0.1654, 0.5621], ["C", "2i", 0.2351, 0.2482, 0.1406], ["C", "2i", 0.2695, 0.686, 0.3785], ["H", "2i", 0.1368, 0.6806, 0.7685], ["H", "2i", 0.2145, 0.7571, 0.1887], ["H", "2i", 0.2054, 0.1071, 0.7577], ["H", "2i", 0.2772, 0.6327, 0.574], ["H", "2i", 0.3827, 0.1046, 0.54], ["H", "2i", 0.4529, 0.6281, 0.355], ["O", "2i", 0.2588, 0.0709, 0.9729], ["O", "2i", 0.3871, 0.4082, 0.8957], ["O", "2i", 0.4476, 0.1922, 0.1787], ["N", "2i", 0.4073, 0.1863, 0.3052], ["S", "2i", 0.2373, 0.2553, 0.9856], ["F", "2i", 0.0416, 0.6843, 0.0112]], "relaxed_in": "r²SCAN+rVV10", "starting_structure": "a measured one from the Crystallography Open Database"}, "values": {"mean_charges_e": {"C": 0.09, "H": 0.08, "O": -1.14, "N": -0.54, "S": 3.36, "F": -0.72}, "charges_of_unlike_sites_e": {"C1": 0.07, "C2": 0.01, "C3": -0.04, "C4": -0.04, "C5": -0.02, "C6": 0.57, "C7": -0.03, "C8": 0.34, "C9": -0.02, "H1": 0.16, "H2": 0.07, "H3": 0.07, "H4": 0.05, "H5": 0.08, "H6": 0.05, "O1": -1.33, "O2": -1.34, "O3": -0.76}, "mean_basin_volumes_Å3": {"C": 10.4, "H": 6.2, "O": 16.6, "N": 14.8, "S": 5.5, "F": 14.8}}, "ground_state": {"method": "r²SCAN+rVV10", "program": "our DFT code", "energy_above_hull_meV_per_atom": 385, "magnetic_order": "none"}, "notes_on_the_results": {"notes": ["The remaining notes are on the crystal's structure and ground state.", "Its volume ends 11% smaller and its cell's b ends 7% shorter than in the measured structure from which it began. The calculation leaves out thermal and zero-point expansion."]}, "run_times": {"this_property": ["Our DFT code, r²SCAN+rVV10 single point with Bader charges (42 atoms, 105 k-points): 38 s on 16 vCPUs (AMD EPYC)."]}}